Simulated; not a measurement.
{"formula": "Tl3Bi2InSe6", "space_group": "C2/m", "property": "relaxed structure and formation energy", "method": {"name": "r²SCAN+rVV10", "program": "dft"}, "notes": ["A learned potential took the relaxation's first steps, and DFT finished it. No distortion of lower symmetry was looked for, except any that an order of spins or orbitals brings, so the crystal may be unstable against one.", "The values with spin–orbit coupling rest on a further run, with no atom moved. All the others leave it out. In our tests on four compounds of Pb, formation energies lay 0.12 eV per atom below measured enthalpies on average without the coupling, and 0.03 below with it.", "The hull is built from a list of measured and predicted phases of these elements, in the same method. Most of those were relaxed by a learned potential and then loosely by DFT, which in a few left the potential's cell as it was.", "Without spin–orbit coupling, which lowers free atoms of Tl, Pb, Bi and Po, the cohesive energy is too high.", "A label such as Tl1 counts that element's sites, in the structure's order.", "Our list of phases has no other structure of this formula, so none was compared.", "Its two gaps alone don't show whether spin–orbit coupling has inverted the bands.", "Without spin–orbit coupling, the gap in r²SCAN+rVV10 of a compound of Pb, Bi or Po can be far wider than the real one, as it is in PbTe and Bi₂Te₃.", "With spin–orbit coupling a gap in r²SCAN+rVV10 is usually too narrow, unless the bands are inverted, so it needn't be nearer the real one than the gap without."], "structure": {"cell": {"a": 7.237, "b": 12.5, "c": 7.952, "beta": 107.64}, "sites": [["Tl", "2a", 0, 0, 0], ["Tl", "4g", 0, 0.3285, 0], ["Bi", "4h", 0, 0.1661, 0.5], ["In", "2d", 0, 0.5, 0.5], ["Se", "4i", 0.2555, 0, 0.7164], ["Se", "8j", 0.2276, 0.3419, 0.7096]], "relaxed_in": "r²SCAN+rVV10", "before_relaxation": {"source": "a calculated one from the Alexandria database", "space_group": "C2/m", "cell": {"a": 7.348, "b": 12.704, "c": 8.049, "beta": 107.75}, "sites": [["Tl", "2a", 0, 0, 0], ["Tl", "4g", 0, 0.3296, 0], ["Bi", "4h", 0, 0.1663, 0.5], ["In", "2d", 0, 0.5, 0.5], ["Se", "4i", 0.2536, 0, 0.7135], ["Se", "8j", 0.2279, 0.3415, 0.7085]]}}, "values": {"formation_energy_eV_per_atom": -0.549, "energy_above_hull_meV_per_atom": 10, "cohesive_energy_eV_per_atom": 3.13, "band_gap_eV": 0.92, "gap_is_direct": false, "least_direct_gap_eV": 1.27, "density_g_per_cm3": 7.85, "volume_Å3_per_atom": 28.56, "magnetic_order": "none", "formation_energy_with_spin_orbit_eV_per_atom": -0.469, "band_gap_with_spin_orbit_eV": 0.53, "least_direct_gap_with_spin_orbit_eV": 0.86, "dimensions_of_bonding": 3, "is_polar": false, "nearest_neighbours_Å": {"In–Se": 2.78, "Bi–Se": 2.94, "Tl–Se": 3.22}, "neighbours": {"Tl1": "6 Se (4 at 3.22 and 2 at 3.32 Å) [TlSe₆ octahedron, angles 76 to 104°]", "Tl2": "6 Se (4 at 3.22 and 2 at 3.32 Å) [TlSe₆ octahedron, angles 76 to 102°]", "Bi": "6 Se (4 at 2.94 and 2 at 2.96 Å) [BiSe₆ octahedron, angles 83 to 93°]", "In": "6 Se (4 at 2.78 and 2 at 2.82 Å) [InSe₆ octahedron]", "Se1": "1 In at 2.82 Å, 2 Bi at 2.96 Å and 3 Tl (2 at 3.22 and 1 at 3.32 Å)", "Se2": "1 In at 2.78 Å, 2 Bi at 2.94 Å and 3 Tl (2 at 3.22 and 1 at 3.32 Å)"}, "lowest_mixture_of_other_formulas": [{"formula": "TlBiSe2", "space_group": "R-3m", "share_of_atoms": 0.667, "formation_energy_eV_per_atom": -0.505, "structure_is_from": "the Materials Project"}, {"formula": "TlInSe2", "space_group": "I4/mcm", "share_of_atoms": 0.333, "formation_energy_eV_per_atom": -0.666, "structure_is_from": "the Materials Project"}], "energy_above_that_mixture_meV_per_atom": 10}, "notes_on_the_results": {"notes": ["Through its 6 Se, each Tl shares edges with 6 Tl, 4 Bi and 2 In, and corners with 4 Bi and 2 In. Through its 6 Se, Bi shares edges with 6 Tl, 3 Bi and 3 In, and corners with 6 Tl. Through its 6 Se, In shares edges with 6 Tl and 6 Bi, and corners with 6 Tl.", "The formation energy is relative to hcp Tl, rhombohedral Bi, fcc In and trigonal Se.", "No moments survive from a start with parallel spins.", "The band gap is indirect, from a point near k = (0.2, 0, −0.52) to the zone-boundary point k = (0.5, 0.5, −0.5). The least direct gap lies at the zone-boundary point k = (0, 1, 0). Here k is in the reciprocal axes of the conventional cell."], "on_the_method": {"known_error": "On compounds with a large volume per atom in our tests, it missed measured formation enthalpies by 0.06 eV per atom and volumes by 1.7% on average. Its competing phases and elements may have used any of our builds. Put on one zero, their energies agreed within 0.13 meV per atom in nine of ten, but about one magnetic run in fifty ended in another state."}}, "run_times": {"relaxation_and_ground_state": ["The learned potential PET-MAD, first guess at the structure, which DFT may not use (12 atoms): 15 s on 4 vCPUs (AMD EPYC).", "r²SCAN+rVV10 single point, 2 runs (12 atoms): 15 s (3×3×3 k-mesh) and 25 s (24 k-points, spin-polarised) on 4 vCPUs (Intel Xeon).", "r²SCAN+rVV10 relaxation, 2 runs (12 atoms): 11 s (24 k-points, 6 steps) and 13 s (5×5×5 k-mesh, 5 steps) on 16 vCPUs (Intel Xeon).", "r²SCAN+rVV10 single point with band energies, 2 runs (12 atoms, 30 k-points): 10 s (bands at 69 k-points) and 10 s (bands at 43 k-points) on 16 vCPUs (Intel Xeon).", "r²SCAN+rVV10 single point with band energies (12 atoms, 30 k-points, bands at 11 k-points): 22 s on 4 vCPUs (Intel Xeon).", "r²SCAN+rVV10+SOC single point with band energies, 2 runs (12 atoms, 3×3×3 k-mesh): 11 s (with a search for the band edges over many further k-points) and 17 s (bands at 10 k-points) on 16 vCPUs (Intel Xeon).", "Together these used 24 vCPU-minutes."]}}